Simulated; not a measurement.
{"material": "amorphous SiO₂/largely crystalline HfO₂ with an oxide layer of 75% V and 25% W", "family": "dipole layers between amorphous silica and largely crystalline hafnia", "design": {"dopant": "W", "codopant": "V", "share": 75}, "added_cations_1e14_per_cm2": {"V": 5.44, "W": 1.81}, "method": "Learned potentials made this structure. NEP89 quenched the two films, and PET-MAD relaxed them, and then, with every mass set to 25 u, melted the middle of the stack at 5000 K, held it at 3200 K for 4.5 ps, cooled it to 1400 K in 9 ps and then to 100 K, and relaxed it. r²SCAN at 500 eV (PAW, Γ point, dipole correction) then relaxed it for up to 12 steps, towards 0.12 eV/Å. Atoms tagged 0 stayed where the potentials put them, and those tagged 2 moved as one body. The undoped stacks' and crystalline oxides' values were calculated beforehand in the DFT code, with the same PAW files. A threshold shift is the vacuum step of a blank, which is the same stack with a layer of HfO₂, less this stack's.", "check_against_measurements": "This method missed its check: for six elements, differences between mean shifts were 0.32 V off, where 0.25 was allowed and predicting no change gives 0.44. That supports a large change's direction, and not its size. The other quantities are unchecked. No measured shift was compared for V. No measured shift was compared for W.", "limits": "There is no silicon channel, gate metal or fixed charge, and the layer was put at the interface by hand. The potentials have no explicit long-range electrostatics. PET-MAD's energies favour large dipoles more than r²SCAN's do, so it probably exaggerates differences between layers. The slab's free faces can set its gap. The melt's height is fixed by an assumed volume for each oxide, which the added thickness mostly repeats.", "note": "This is one small glass. Its step scatters from glass to glass by 0.6 to 1.2 V, depending on the layer, so only the mean of many is a prediction. A state's shares are as the DFT code divides it among the atoms, and another division would give other shares.", "zero_of_the_shifts": "The blank only adds HfO₂ to HfO₂, which should shift nothing, yet its vacuum step lies 0.26 ± 0.05 V from that of the stack with no layer, for an unknown cause. So the zero of these shifts is unsure by about that much, and those from the blank were mostly more negative than the measured ones. This layer's mean shift is negative from the blank and positive from the stack with no layer, so the calculation doesn't show which way it moves a threshold.", "threshold_shift_of_all_cells_V": {"mean": -0.19, "standard_error": 0.072, "cells": 119, "mean_from_the_stack_with_no_layer": 0.081}, "r2SCAN": {"vacuum_step_hafnia_less_silica_eV": -1.282, "slab_gap_eV": 2.075, "highest_filled_state_shares": {"Si": 0.05, "O": 0.95, "Hf": 0.0, "V": 0.0, "W": 0.0}, "lowest_empty_state_shares": {"Si": 0.0, "O": 0.24, "Hf": 0.03, "V": 0.73, "W": 0.0}, "threshold_shift_V": -0.323, "largest_force_left_eV_per_angstrom": 0.1, "dopants": {"V": {"effective_coordination_number": 3.59, "oxygen_bond_angstrom": 1.711, "share_of_its_oxygens_on_Si": 0.17, "share_of_its_oxygens_on_Hf": 0.48}, "W": {"effective_coordination_number": 4.26, "oxygen_bond_angstrom": 1.808, "share_of_its_oxygens_on_Si": 0.11, "share_of_its_oxygens_on_Hf": 0.44}}, "Si_O_Si_bridges": 45, "oxygens_on_one_Si": 6, "O_O_bonds": 0}, "structure_from_the_learned_potentials": {"cell_angstrom": [10.5, 10.5, 31.0], "elements": "Si Si O O Si O O Si O Si Si Si O O O O Si Si O O O O Si O O O O O Si O Si O O O O O Si O Si O Si O O O O O O O O O Si O Si Si Si Si O Si O O O O O Si Si O O O O O O Si O Hf O Hf O O O O O O O O O Hf O Hf Hf O O O O O O Hf Hf O Hf Hf O O O O O O Hf Hf O Hf Hf Hf O O Hf O Hf O O Hf O Hf O O Hf Hf O Hf O O O O O O Hf O O O O Hf O Hf O O V O O W W O O O O V O V O O O V O O O V O O O O O O O O V", "tags": "01100001000110100010110101011010010101101011100000010111000111101101010122212111112121121221121211112112222111212221222222221211222111221122111111111111111111111111111111111", "positions_angstrom": [[4.136, 7.156, 6.633], [7.715, 9.528, 12.994], [6.293, 1.898, 11.915], [8.192, 3.64, 8.951], [0.783, 10.255, 6.285], [3.46, 0.611, 9.317], [5.888, 6.121, 8.851], [3.805, 6.53, 11.865], [10.328, 5.417, 8.23], [1.398, 2.364, 6.778], [1.23, 7.497, 6.204], [5.336, 5.118, 14.21], [8.369, 9.383, 11.508], [1.045, 3.868, 6.354], [3.751, 2.695, 10.922], [9.166, 0.664, 9.15], [3.33, 0.616, 7.709], [4.938, 7.411, 9.248], [8.127, 3.744, 11.628], [4.761, 0.127, 7.17], [6.191, 10.08, 12.975], [6.337, 8.093, 18.323], [5.347, 4.935, 7.829], [3.965, 0.363, 11.834], [4.253, 4.158, 8.738], [0.447, 4.237, 15.181], [7.31, 9.97, 7.386], [1.175, 6.42, 10.253], [9.755, 8.864, 10.787], [4.71, 5.647, 6.514], [8.796, 3.198, 10.319], [0.608, 2.029, 8.159], [0.932, 1.259, 5.649], [1.57, 1.408, 10.688], [3.703, 7.352, 8.192], [3.352, 5.21, 11.049], [5.804, 9.42, 7.454], [4.361, 4.178, 15.053], [6.561, 3.483, 12.024], [8.168, 1.87, 7.004], [0.24, 1.111, 9.707], [9.794, 10.191, 6.881], [4.381, 8.698, 19.945], [6.366, 4.119, 13.467], [2.474, 7.273, 12.369], [0.265, 6.257, 5.76], [1.03, 7.616, 7.833], [5.348, 8.243, 6.386], [2.071, 10.156, 7.303], [5.714, 8.797, 8.958], [7.937, 3.423, 7.378], [10.069, 2.405, 10.602], [8.584, 0.428, 7.628], [3.127, 1.224, 10.735], [4.239, 4.077, 10.347], [1.03, 6.828, 11.816], [6.418, 3.913, 7.201], [10.377, 4.962, 6.667], [2.784, 7.264, 5.776], [4.621, 7.447, 10.824], [10.472, 8.021, 12.0], [8.637, 10.417, 13.988], [5.761, 4.274, 10.883], [0.256, 6.779, 8.998], [5.255, 0.865, 12.681], [0.649, 3.617, 17.742], [2.973, 2.084, 7.08], [9.543, 7.726, 9.594], [0.846, 8.879, 5.434], [0.424, 6.911, 14.844], [8.918, 4.305, 6.423], [3.994, 2.57, 15.097], [3.546, 0.257, 25.502], [10.165, 7.254, 24.039], [6.032, 2.005, 23.739], [8.618, 5.568, 21.375], [6.029, 5.504, 23.746], [4.653, 7.189, 21.953], [4.576, 1.845, 19.915], [3.134, 9.787, 17.882], [2.02, 1.829, 19.646], [4.899, 5.668, 19.905], [0.78, 9.003, 23.746], [2.089, 3.734, 21.431], [0.778, 5.505, 23.752], [0.814, 3.708, 19.85], [7.631, 8.059, 13.731], [2.252, 2.005, 25.131], [8.63, 8.279, 18.179], [8.794, 3.753, 25.507], [8.755, 2.01, 23.543], [7.083, 1.314, 20.456], [9.689, 0.218, 21.875], [3.508, 2.012, 23.547], [6.736, 9.376, 20.79], [10.165, 3.754, 24.036], [8.592, 2.352, 21.445], [3.486, 3.744, 18.05], [3.279, 2.046, 21.446], [0.538, 0.304, 20.22], [6.03, 9.004, 23.743], [8.41, 9.873, 16.884], [10.091, 5.35, 19.905], [3.506, 9.002, 23.55], [3.543, 3.754, 25.505], [8.752, 5.504, 23.55], [2.251, 5.503, 25.135], [3.108, 8.928, 21.448], [2.187, 5.525, 19.627], [8.578, 8.813, 21.479], [2.251, 9.003, 25.134], [0.838, 6.991, 20.066], [8.794, 0.257, 25.497], [8.792, 7.254, 25.509], [7.5, 9.003, 25.131], [10.009, 7.32, 21.758], [10.168, 0.255, 24.03], [6.353, 3.753, 25.556], [3.503, 5.504, 23.549], [7.502, 2.005, 25.127], [3.543, 7.254, 25.504], [4.918, 0.255, 24.032], [6.355, 0.256, 25.557], [1.103, 3.753, 25.563], [3.421, 5.399, 21.446], [7.5, 5.503, 25.134], [7.338, 7.138, 21.974], [3.683, 1.361, 18.131], [1.105, 0.255, 25.557], [1.102, 7.256, 25.566], [6.352, 7.255, 25.559], [2.37, 2.661, 14.926], [4.697, 0.244, 21.813], [2.087, 0.282, 21.656], [4.914, 3.754, 24.031], [8.754, 9.0, 23.548], [1.552, 8.952, 20.011], [8.373, 7.189, 16.392], [0.78, 2.006, 23.743], [4.915, 7.252, 24.033], [9.951, 3.831, 21.936], [6.014, 7.473, 20.407], [2.164, 7.108, 21.641], [4.539, 3.735, 21.958], [5.745, 0.358, 20.241], [6.162, 6.131, 15.179], [0.289, 9.989, 10.287], [0.95, 2.687, 16.228], [4.352, 5.302, 18.169], [4.674, 1.733, 13.899], [8.63, 5.536, 14.218], [10.022, 1.677, 15.825], [0.507, 5.473, 12.562], [10.433, 5.554, 14.225], [1.964, 1.488, 17.034], [4.777, 8.724, 17.699], [0.187, 7.733, 18.164], [8.094, 7.049, 19.728], [7.524, 3.974, 21.087], [1.36, 9.189, 17.619], [9.95, 2.126, 19.977], [4.657, 6.112, 13.154], [5.448, 0.071, 18.522], [8.558, 0.562, 15.658], [3.879, 6.997, 17.547], [0.441, 10.482, 18.153], [9.316, 9.448, 19.724], [1.195, 9.194, 16.052], [4.504, 1.889, 16.446], [7.292, 1.49, 15.724], [5.145, 9.06, 16.21], [5.868, 4.983, 17.483], [7.724, 6.809, 14.926]]}, "structure_after_r2SCAN": {"cell_angstrom": [10.5, 10.5, 31.0], "elements": "Si Si O O Si O O Si O Si Si Si O O O O Si Si O O O O Si O O O O O Si O Si O O O O O Si O Si O Si O O O O O O O O O Si O Si Si Si Si O Si O O O O O Si Si O O O O O O Si O Hf O Hf O O O O O O O O O Hf O Hf Hf O O O O O O Hf Hf O Hf Hf O O O O O O Hf Hf O Hf Hf Hf O O Hf O Hf O O Hf O Hf O O Hf Hf O Hf O O O O O O Hf O O O O Hf O Hf O O V O O W W O O O O V O V O O O V O O O V O O O O O O O O V", "tags": "01100001000110100010110101011010010101101011100000010111000111101101010122212111112121121221121211112112222111212221222222221211222111221122111111111111111111111111111111111", "positions_angstrom": [[4.136, 7.156, 6.633], [7.721, 9.471, 13.074], [6.283, 1.894, 11.958], [8.192, 3.64, 8.951], [0.783, 10.255, 6.285], [3.46, 0.611, 9.317], [5.888, 6.121, 8.851], [3.824, 6.505, 11.887], [10.328, 5.417, 8.23], [1.398, 2.364, 6.778], [1.23, 7.497, 6.204], [5.347, 5.075, 14.248], [8.399, 9.366, 11.595], [1.045, 3.868, 6.354], [3.742, 2.684, 10.92], [9.166, 0.664, 9.15], [3.33, 0.616, 7.709], [4.938, 7.411, 9.248], [8.13, 3.73, 11.626], [4.761, 0.127, 7.17], [6.214, 10.068, 13.016], [6.414, 8.012, 18.495], [5.347, 4.935, 7.829], [3.982, 0.366, 11.852], [4.253, 4.158, 8.738], [0.45, 4.094, 15.236], [7.31, 9.97, 7.386], [1.162, 6.398, 10.263], [9.764, 8.844, 10.831], [4.71, 5.647, 6.514], [8.811, 3.21, 10.316], [0.608, 2.029, 8.159], [0.932, 1.259, 5.649], [1.574, 1.371, 10.695], [3.703, 7.352, 8.192], [3.363, 5.194, 11.061], [5.804, 9.42, 7.454], [4.411, 4.106, 15.107], [6.568, 3.475, 12.03], [8.168, 1.87, 7.004], [0.238, 1.108, 9.711], [9.794, 10.191, 6.881], [4.468, 8.632, 20.117], [6.388, 4.118, 13.471], [2.489, 7.252, 12.371], [0.265, 6.257, 5.76], [1.03, 7.616, 7.833], [5.348, 8.243, 6.386], [2.071, 10.156, 7.303], [5.714, 8.797, 8.958], [7.937, 3.423, 7.378], [10.078, 2.41, 10.597], [8.584, 0.428, 7.628], [3.134, 1.208, 10.745], [4.24, 4.062, 10.349], [1.041, 6.79, 11.837], [6.418, 3.913, 7.201], [10.377, 4.962, 6.667], [2.784, 7.264, 5.776], [4.638, 7.419, 10.833], [10.494, 7.992, 12.026], [8.624, 10.289, 14.146], [5.763, 4.25, 10.884], [0.256, 6.779, 8.998], [5.267, 0.845, 12.724], [0.709, 3.543, 17.855], [2.973, 2.084, 7.08], [9.548, 7.718, 9.62], [0.846, 8.879, 5.434], [0.557, 6.766, 14.986], [8.918, 4.305, 6.423], [4.046, 2.498, 15.2], [3.613, 0.142, 25.675], [10.233, 7.139, 24.211], [6.099, 1.89, 23.911], [8.698, 5.441, 21.538], [6.097, 5.389, 23.918], [4.725, 7.088, 22.112], [4.636, 1.711, 20.068], [3.205, 9.703, 18.021], [2.099, 1.722, 19.789], [4.989, 5.557, 20.074], [0.848, 8.888, 23.919], [2.158, 3.625, 21.571], [0.846, 5.39, 23.925], [0.901, 3.59, 19.977], [7.58, 7.973, 13.746], [2.32, 1.89, 25.303], [8.72, 8.175, 18.337], [8.862, 3.638, 25.68], [8.822, 1.895, 23.716], [7.143, 1.191, 20.646], [9.764, 0.103, 22.037], [3.575, 1.897, 23.719], [6.814, 9.263, 20.971], [10.233, 3.64, 24.208], [8.677, 2.238, 21.611], [3.554, 3.663, 18.205], [3.349, 1.938, 21.608], [0.617, 0.193, 20.376], [6.098, 8.889, 23.916], [8.508, 9.806, 17.072], [10.186, 5.233, 20.082], [3.574, 8.888, 23.723], [3.611, 3.639, 25.678], [8.82, 5.389, 23.723], [2.319, 5.388, 25.308], [3.184, 8.819, 21.62], [2.284, 5.438, 19.789], [8.656, 8.707, 21.654], [2.319, 8.888, 25.306], [0.919, 6.881, 20.247], [8.862, 0.142, 25.67], [8.86, 7.139, 25.681], [7.568, 8.888, 25.304], [10.079, 7.205, 21.924], [10.236, 0.14, 24.203], [6.42, 3.638, 25.729], [3.57, 5.389, 23.721], [7.57, 1.89, 25.3], [3.61, 7.139, 25.676], [4.986, 0.14, 24.205], [6.423, 0.141, 25.729], [1.17, 3.638, 25.735], [3.5, 5.29, 21.615], [7.568, 5.388, 25.306], [7.415, 7.016, 22.124], [3.758, 1.268, 18.254], [1.173, 0.14, 25.729], [1.17, 7.142, 25.739], [6.42, 7.14, 25.732], [2.419, 2.58, 15.065], [4.774, 0.136, 21.982], [2.152, 0.177, 21.819], [4.982, 3.639, 24.204], [8.822, 8.886, 23.721], [1.645, 8.836, 20.172], [8.366, 7.199, 16.453], [0.848, 1.891, 23.916], [4.983, 7.137, 24.205], [10.014, 3.714, 22.117], [6.096, 7.372, 20.572], [2.234, 6.995, 21.821], [4.602, 3.623, 22.12], [5.807, 0.238, 20.403], [6.176, 6.065, 15.24], [0.264, 9.982, 10.3], [1.002, 2.587, 16.359], [4.42, 5.224, 18.338], [4.693, 1.667, 13.978], [8.696, 5.536, 14.319], [10.086, 1.545, 15.968], [0.537, 5.451, 12.624], [10.504, 5.458, 14.313], [2.021, 1.411, 17.193], [4.859, 8.634, 17.87], [0.254, 7.622, 18.329], [8.166, 6.931, 19.866], [7.608, 3.85, 21.234], [1.434, 9.071, 17.768], [10.038, 2.018, 20.146], [4.645, 6.066, 13.196], [5.532, -0.037, 18.666], [8.607, 0.458, 15.811], [3.919, 6.926, 17.75], [0.524, 10.366, 18.31], [9.389, 9.336, 19.888], [1.24, 9.073, 16.205], [4.559, 1.825, 16.556], [7.353, 1.398, 15.915], [5.219, 8.934, 16.37], [5.93, 4.924, 17.627], [7.732, 6.775, 14.996]]}, "run_times": ["melt and quench of 2 cells with the learned potential PET-MAD, 64 runs (173 atoms): 3,516 to 6,441 s each on 4 vCPUs (AMD EPYC).", "r²SCAN relaxation, 128 runs (173 atoms): 107 to 1,546 s each on 16 vCPUs (AMD EPYC, Intel Xeon).", "HSE06 single point, 4 runs (173 atoms): 647 to 3,188 s each on 16 vCPUs (AMD EPYC, Intel Xeon)."]}